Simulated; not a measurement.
{"formula": "LaZn6Ga2", "space_group": "P4/mmm", "property": "plasma frequency and Fermi velocity", "method": {"name": "r²SCAN", "program": "The DFT code and BoltzTraP2 26.3.1", "known_error": "In our tests on 28 metals, its plasma frequencies missed the measured ones by 13% in the median and were mostly too high, most of all in the magnets Fe and FeSn, at 1.7 and 2.6 times the measured."}, "notes": ["BoltzTraP2 interpolated the bands from 846 irreducible k-points. The sums over the Fermi surface are at 300 K, without spin–orbit coupling. The plasma frequency is Drude's, unscreened. All electrons are taken to have one mean free path λ, which isn't calculated. Correlations that make electrons heavier are left out."], "structure": {"cell": {"a": 4.191, "c": 8.779}, "sites": [["La", "1a", 0, 0, 0], ["Zn", "1b", 0, 0, 0.5], ["Zn", "1d", 0.5, 0.5, 0.5], ["Zn", "4i", 0, 0.5, 0.308], ["Ga", "2h", 0.5, 0.5, 0.1456]], "relaxed_in": "r²SCAN", "starting_structure": "a calculated one from the Alexandria database"}, "values": {"plasma_frequency_eV": 5.49, "rms_fermi_velocity_1e5_m_per_s": 8.91, "resistivity_times_mean_free_path_1e-16_ohm_m2": 15.6, "lowest_plasma_frequency_eV": 5.48, "highest_plasma_frequency_eV": 5.51, "resistivity_times_mean_free_path_along_best_axis_1e-16_ohm_m2": 14.4, "resistivity_times_mean_free_path_along_worst_axis_1e-16_ohm_m2": 16.2}, "ground_state": {"method": "r²SCAN", "program": "dft", "energy_above_hull_meV_per_atom": 63, "magnetic_order": "none"}, "notes_on_the_results": {"notes": ["The plasma frequency is 5.48 eV in the ab plane and 5.51 along c, with a root mean square of 5.49. On their own k-mesh, these sums have 0.25 states per eV and atom at the Fermi level.", "The resistivity times λ is 16.2 × 10⁻¹⁶ Ω m² in the ab plane and 14.4 along c, with a harmonic mean of 15.6."]}, "run_times": {"this_property": ["r²SCAN single point with band energies, 2 runs (9 atoms, 294 k-points): 15 s (bands at 60 k-points) and 20 s (bands at 135 k-points) on 4 vCPUs (AMD EPYC).", "r²SCAN single point with band energies, 5 runs (9 atoms, 294 k-points): from 7 s (bands at 324 k-points) to 17 s (bands at 846 k-points) on 16 vCPUs (AMD EPYC), summing to 55 s.", "BoltzTraP2, band interpolation and Boltzmann transport, 4 runs (9 atoms, 4 bands): from 9 s (60 irreducible k-points) to 12 s (846 irreducible k-points) on 4 vCPUs (AMD EPYC), summing to 39 s.", "Together these used 20 vCPU-minutes."]}}